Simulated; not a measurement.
{"formula": "Ni2MnF6", "space_group": "P-31m", "property": "Bader charges", "method": {"name": "r²SCAN+U (U = 2.4 eV on Ni and 1.7 eV on Mn), with Bader's analysis of the density", "program": "our DFT code", "known_error": "In our tests on over 100 crystals, our DFT code's and VASP's mean charges of an element differed by 0.01 e in the median, and by about 0.3 e at most, in perchlorates, where our DFT code's match a calculation with all the electrons."}, "notes": ["A Bader charge is not an oxidation state: in a salt it's usually smaller, and in an alloy it also counts how the atoms share the space.", "Our own script averages the atoms' charges, and gives any maximum of the density on a bond between two like atoms of a non-metal or metalloid to those atoms.", "The remaining notes are on the crystal's structure and ground state.", "In our tests on five chlorides and bromides, the gap in r²SCAN with a U was up to 1.5 eV too narrow. We have tested no fluoride, whose gap may be several eV too narrow.", "r²SCAN+U can choose the wrong magnetic order, or give one to a crystal that really has none."], "values": {"mean_charges_e": {"Ni": 1.49, "Mn": 1.69, "F": -0.78}, "mean_basin_volumes_Å3": {"Ni": 8.7, "Mn": 10.1, "F": 12.9}}, "structure": {"cell": {"a": 5.129, "c": 4.606}, "sites": [["Ni", "2c", "1/3", "2/3", 0], ["Mn", "1b", 0, 0, 0.5], ["F", "6k", 0.3416, 0, 0.2353]], "relaxed_in": "r²SCAN+U (U = 2.4 eV on Ni and 1.7 eV on Mn)", "starting_structure": "a calculated one from the Alexandria database"}, "ground_state": {"method": "r²SCAN+U", "program": "our DFT code", "energy_above_hull_meV_per_atom": 7, "magnetic_order": "ferrimagnetic"}, "run_times": {"this_property": ["Our DFT code, r²SCAN+U single point with Bader charges (9 atoms, 8×8×8 k-mesh, spin-polarised): 46 s on 4 vCPUs (AMD EPYC)."]}}